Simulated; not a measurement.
{"formula": "Na2PuSnTe4", "space_group": "P2/m", "property": "band gap", "method": {"name": "HSE06, without phonons or spin–orbit coupling", "program": "dft", "known_error": "In our tests HSE06 left no gap in two magnets that are measured to have one of about 1 eV or more."}, "notes": ["The calculation keeps the crystal's symmetry, so it could miss a gap that needs orbitals or charges to order, or atoms to pair.", "The remaining notes are on the crystal's structure and ground state.", "A partly filled 5f shell has several states in r²SCAN, and a calculation can end in one that is up to 0.1 eV per atom above the lowest, with another gap and another ranking of the magnetic orders. In our tests, r²SCAN's volumes for metals with moments on plutonium ran from 6% too small to 10% too large.", "The ground state's moments on plutonium are the spins alone, without the orbital moments that spin–orbit coupling brings. The real moments on plutonium, and their order, may be quite different, and in many such metals they vanish.", "DFT can miss strong correlation in the 5f bands of plutonium, so the real states at the Fermi level may be quite different.", "r²SCAN+rVV10 can give a metal moments that are too large, or that the real one lacks, and can choose the wrong order."], "caution": "The crystal's structure or ground state is in some doubt; see the notes after the results.", "structure": {"cell": {"a": 7.797, "b": 4.404, "c": 7.789, "beta": 108.97}, "sites": [["Na", "1a", 0, 0, 0], ["Na", "1f", 0, 0.5, 0.5], ["Pu", "1e", 0.5, 0.5, 0], ["Sn", "1g", 0.5, 0, 0.5], ["Te", "2m", 0.2635, 0, 0.7493], ["Te", "2n", 0.2646, 0.5, 0.2579]], "relaxed_in": "r²SCAN+rVV10", "starting_structure": "a calculated one from the Alexandria database"}, "values": {"band_gap_eV": 0.0}, "ground_state": {"method": "r²SCAN+rVV10", "program": "dft", "energy_above_hull_meV_per_atom": 22, "band_gap_eV": 0.0, "band_gap_with_spin_orbit_eV": 0.0, "magnetic_order": "ferrimagnetic", "kind_of_order_is_decided_in_this_method": false}, "notes_on_the_results": {"notes": ["Neither spin has a gap at the Fermi level in HSE06.", "The remaining notes are on the crystal's structure and ground state.", "Its opposed Pu moments are equal, as in an antiferromagnet, and it counts as ferrimagnetic only because the cell that was calculated lacks the symmetry that relates their sites in the structure that is given.", "In its magnetic order, a distortion shifts atoms by up to 0.02 Å, which is averaged out in the structure that is given.", "Spin–orbit coupling takes the ground state's density of states at the Fermi level from 0.38 to 0.51 per eV per atom."]}, "run_times": {"this_property": ["HSE06 single point with band energies, 2 runs (16 atoms, 32 k-points, bands at 13 k-points, spin-polarised): 32 to 62 min each on 32 vCPUs (Intel Xeon).", "PBEsol+U single point, 3 runs (16 atoms, 6 k-points, spin-polarised): 23 to 71 s each on 4 vCPUs (Intel Xeon), summing to 2.4 min.", "PBEsol+U search for the lowest filling of the orbitals (16 atoms, 6 k-points, spin-polarised, light settings): 6.3 min on 4 vCPUs (Intel Xeon).", "Together these used 50 vCPU-hours."]}}